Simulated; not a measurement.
{"formula": "MnAl3", "space_group": "I4/mmm", "property": "phonon-limited electrical resistivity", "method": {"name": "Harmonic phonons and their coupling to each spin's electrons by linear response in PBEsol, without spin–orbit coupling, and then the Boltzmann equation with the spins held in the ground state's order, whose result our own script scales to the converged plasma energies", "program": "dft", "known_error": "It leaves out magnons and disorder of the spins, and in our tests it gave 0.24 to 0.79 times the measured resistivities of seven magnets that are ordered at 300 K, and Fe's current a polarisation of 21%, against 77% measured in a film (arXiv:2412.20531)."}, "notes": ["The mesh of phonons stands for a supercell 11 Å wide.", "The resistivity that is given without an axis is the inverse of the conductivity's mean over directions, any mean free path is a mean too, and each plasma energy a root mean square.", "Magnons and disorder of the spins are left out. They add to the resistivity and mix the two spins' currents, the more so the nearer the ordering temperature is, which isn't calculated here.", "A magnet's phonons are interpolated plainly, with no correction from the mesh for the Fermi surface, which can put λ a fifth or more off.", "These numbers are for spins that are held in order, which can itself make directions differ. If the real crystal orders only below 300 K, or not at all, then at 300 K its current isn't polarised, and any disordered moments may scatter more than the phonons do.", "It's in PBEsol since we don't run r²SCAN's linear response on magnets.", "The remaining notes are on the crystal's structure and ground state.", "r²SCAN can give a metal moments that are too large, or that the real one lacks, and can choose the wrong order."], "caution": "Some of these results are doubtful; see the notes after them.", "structure": {"cell": {"a": 3.827, "c": 7.852}, "sites": [["Mn", "2a", 0, 0, 0], ["Al", "2b", 0, 0, 0.5], ["Al", "4d", 0, 0.5, 0.25]], "relaxed_in": "r²SCAN", "starting_structure": "a calculated one from the Open Quantum Materials Database"}, "values": {"resistivity_300K_microohm_cm": 32, "resistivity_by_axis_300K_microohm_cm": {"a": 27, "c": 45}, "current_weighted_mean_free_path_300K_nm": 6.9, "size_of_the_currents_spin_polarisation_percent": 0, "carriers_by_spin": {"each": {"plasma_energy_eV": 2.4, "states_at_fermi_level_per_eV_per_atom": 0.19, "electron_phonon_coupling_lambda": 0.32, "transport_electron_phonon_coupling": 0.33}}}, "measured": ["Measured on MnAl3 (phase not stated): resistivity 500 μΩ cm."], "ground_state": {"method": "r²SCAN", "program": "dft", "energy_above_hull_meV_per_atom": 4, "magnetic_order": "antiferromagnetic"}, "notes_on_the_results": {"notes": ["The values aren't for the structure given, but for the one to which it relaxes again in PBEsol, where its volume is 3.9% smaller. The moments within its atoms' spheres are 36% below the ground state's.", "The two spins conduct alike along every direction, so the current isn't polarised.", "Any mean free path isn't scaled to the converged plasma energies, and its convergence wasn't checked. With an eighth of the points on the mesh for the Fermi surface, the resistivity differs by up to 3%. For any spin that carries much of the current, the full mesh's density of states is within 3% of the converged one. The phonons' own mesh wasn't refined. At q = (0.5, 0, 0), q = (0.5, 0, 0.5), q = (0.5, 0.5, 0) and q = (0.5, 0.5, 0.5) in the reciprocal axes of the cell that is given, where a distortion would double the magnetic cell, the phonons are merely interpolated, so an instability there could be missed."]}, "run_times": {"this_property": ["PBEsol single point, 2 runs (8 atoms, spin-polarised): 6 s (72 k-points) and 9 s (784 k-points) on 4 vCPUs.", "PBEsol relaxation (8 atoms, 384 k-points, spin-polarised, 5 steps): 5 s on 4 vCPUs (Intel Xeon 6975P-C).", "PBEsol DFPT electron–phonon coupling with its ground state and Boltzmann resistivity (8 atoms, 486 k-points, 18-point q-mesh, 9,216-point fine k- and q-mesh, spin-polarised): 8.4 min on 60 vCPUs (Intel Xeon).", "Together these used 8.5 vCPU-hours."]}}